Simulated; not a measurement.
{"formula": "Mg7Au2", "space_group": "P-3m1", "property": "optical response and colour of a metal", "method": {"name": "r²SCAN", "program": "dft", "known_error": "In our tests on 21 metals, its reflectance near 633 nm missed the measured one by 4 percentage points in the median, but by 19 to 28 in copper, TiN and AuAl₂, and in an earlier test by 38 in VN."}, "notes": ["The spectrum is that of independent particles, without local fields or spin–orbit coupling. The free electrons' damping isn't calculated, but taken as 0.1 eV. The transitions between bands are smeared by 0.1 eV, and their lifetimes, which would smooth peaks and dips, are left out.", "A reflectance is a flat surface's at normal incidence, and the colour is that of its mirror reflection in daylight. They and ε are means over polarisations. The film is free-standing and has that mean ε, and the sunlight is AM1.5G. The sphere is far smaller than the wavelength, and a value for a range is a mean over photon energy.", "r²SCAN puts the filled d bands of Au too high, so any transitions from them begin too low, in a true metal by some tenths of an eV.", "The lowest plasmon is taken as the first energy at which ε₁ rises through zero with an ε₂ under 2, or under 5 if that zero is sharp. The strongest peak of energy loss can lie far higher. Over 8 eV ε₁ often grazes zero, so the plasmon can be many eV wide, and another zero could have counted. Its energy hasn't been tested against measurement."], "values": {"unscreened_plasma_energy_of_free_electrons_eV": 6.52, "least_unscreened_plasma_energy_over_polarisations_eV": 6.1, "polarisation_of_plasmon_and_onset": "none, as they are those of the mean ε", "lowest_plasmon_eV": 10.21, "interband_onset_eV": null, "reflectance_percent": {"450 nm": 77, "550 nm": 80, "633 nm": 81, "650 nm": 81}, "permittivity_at_633_nm": {"ε1": -24, "ε2": 16}, "interband_ε2": {"0.5 eV": 107, "0.75 eV": 77, "1 eV": 50, "1.25 eV": 36, "1.5 eV": 25, "2 eV": 15, "3 eV": 6.1, "5 eV": 1.8}, "plasmonic_quality_−ε1/ε2_at_633_nm": 1.5, "colour_CIELAB": {"L*": 92, "a*": 0, "b*": 2, "C*": 2}, "sunlight_absorbed_by_an_opaque_piece_percent": 18, "daylight_through_a_10_nm_film_percent": 23, "width_of_hyperbolic_range_eV": 0.0, "absorption_of_a_small_sphere_in_water_um2_per_um3": {"400 to 700 nm": 11, "700 to 1350 nm": 2.3}, "mean_interband_ε2_from_800_to_2500_nm": 55}, "structure": {"cell": {"a": 4.768, "c": 9.084}, "sites": [["Mg", "1a", 0, 0, 0], ["Mg", "2c", 0, 0, 0.3257], ["Mg", "2d", "1/3", "2/3", 0.1586], ["Mg", "2d", "1/3", "2/3", 0.5443], ["Au", "2d", "1/3", "2/3", 0.84]], "relaxed_in": "r²SCAN", "starting_structure": "a calculated one from the Alexandria database"}, "ground_state": {"method": "r²SCAN", "program": "dft", "energy_above_hull_meV_per_atom": 75, "magnetic_order": "none"}, "notes_on_the_results": {"notes": ["The free electrons' plasma energy is 6.52 eV (6.7 across c and 6.1 along c). With the transitions between bands, the lowest plasmon lies at 10.21 eV, where the mean ε₁ rises through zero and ε₂, with the free electrons' part, is 0.88.", "The mean ε₂ of the transitions between bands is already over 1 at 0.3 eV, the lowest energy that is looked at, so no onset is given. A clear window, in which it stays under 1 just above the plasmon, is looked for only where the plasmon lies under 5 eV.", "Between 0.5 and 5 eV, a small sphere of it in water absorbs with its most prominent peak at 4.82 eV, where its cross-section for each volume is 297 μm² per μm³ and ε is −3.6 + 1.7i for the polarisation that absorbs most. The sphere's plasmon needs ε₁ near −3.5 and a small ε₂."]}, "run_times": {"this_property": ["r²SCAN single point with independent-particle optics (9 atoms, 405 k-points, 107 bands, k·p interpolation between the k-points): 53 s on 4 vCPUs (AMD EPYC)."]}}